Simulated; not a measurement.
{"formula": "MgZn3Se4", "space_group": "I-42m", "property": "point defect", "of": {"defect": "Mg on Zn's site", "site": ["Zn", "4d", 0, 0.5, 0.25]}, "method": {"name": "HSE06 supercell at one k-point, with the atoms held where r²SCAN left them after a search in PBEsol, and corrected for its size", "program": "VASP 6.6.1, with our DFT code for the band gap and the permittivities, and pydefect 0.10.1 for the correction", "known_error": "This sort of defect wasn't checked systematically, but donors' levels deeper than 0.1 eV were 0.3 eV from measured ones on average, and anion vacancies' 0.5 eV."}, "notes": ["VASP then ran HSE06 on one of the defect's structures and on the perfect cell, with the atoms held. Those are the states that were stable in r²SCAN or might become so, and the hybrid hasn't tested any other charge. The valence-band top is the perfect cell's highest level, moved by r²SCAN's step from its k-point to the true top, and the gap of 2.7 eV is HSE06's by our DFT code.", "An electron that might trap itself beside it wasn't sought. Only the nearest neighbours are listed, so longer bonds may be left out.", "The remaining notes are on the crystal's structure and ground state.", "The gap in r²SCAN is typically 20 to 30% too narrow, by our tests."], "caution": "Some of these results are doubtful; see the notes after them.", "structure": {"cell": {"a": 5.739, "c": 11.464}, "sites": [["Mg", "2a", 0, 0, 0], ["Zn", "2b", 0, 0, 0.5], ["Zn", "4d", 0, 0.5, 0.25], ["Se", "8i", 0.2422, 0.2422, 0.3718]], "relaxed_in": "r²SCAN", "starting_structure": "a calculated one from the Alexandria database"}, "values": {"host_band_gap_eV": 2.68, "stable_charges": [0], "transition_levels": []}, "ground_state": {"method": "r²SCAN", "program": "our DFT code", "energy_above_hull_meV_per_atom": 11, "magnetic_order": "none"}, "notes_on_the_results": {"notes": ["Charges from +2 to −2 were calculated, in a supercell of 48 atoms whose images lie 10.7 Å apart. There, at one mean-value k-point, away from Γ, VASP relaxed 15 defect structures with PBEsol, and then, with r²SCAN, the best at each charge that the defect held. A relaxation stops, often at its first step in the second functional, once it is predicted to gain under 4 meV more in the first or 8 meV in the second, and that gain is counted. One that runs out of steps may have up to 50 meV left. The size correction (after Kumagai and Oba) uses a static permittivity of 8.7. Of two sites it is on the one that is lowest at a charge of 0, by 0.05 eV in PBEsol. Its other charges were started only there, and on another site its levels may differ.", "The defect is neutral at every Fermi level, with no level found in the gap. No positive state was found to be stable in the gap. No negative state was found to be stable in the gap.", "Counting from the valence-band top, the study from r²SCAN's energies, in the same gap, has no level in the gap.", "At a charge of 0, it has 4 Se at 2.56 Å, where Zn had 4 Se at 2.46 Å.", "HSE06 often makes so wide a gap too narrow, by a few tenths of an eV or, in the widest, by over 2 eV, so levels may lie further from one edge or both than is given, and one just inside the true gap may be missed."]}, "run_times": {"this_property": ["Our DFT code, r²SCAN single point (8 atoms, 75 k-points): 8 s on 4 vCPUs (Intel Xeon 6975P-C).", "Our DFT code, HSE06 single point with band energies (8 atoms, 75 k-points, bands at 1 k-point): 45 s on 16 vCPUs (Intel Xeon).", "Our DFT code, r²SCAN single point with band energies (8 atoms, 5×5×5 k-mesh, bands at 4 k-points): 6 s on 4 vCPUs (Intel Xeon 6975P-C).", "Our DFT code, r²SCAN DFPT Γ-point phonons, permittivity and Born charges with their ground state (8 atoms, 75 k-points, further k-points of its own for the field's response): 2.3 min on 4 vCPUs (Intel Xeon Platinum 8488C).", "pydefect, finite-size charge corrections, 14 runs: 2 s each on 4 vCPUs, summing to 28 s.", "Its runs, timed or not, include those on the perfect crystal, and the semilocal search for the defect's structures."]}}